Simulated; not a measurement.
{"material": "amorphous SiO₂/largely crystalline HfO₂ with an oxide layer of 75% Rb and 25% Y", "family": "dipole layers between amorphous silica and largely crystalline hafnia", "design": {"dopant": "Rb", "codopant": "Y", "share": 25}, "added_cations_1e14_per_cm2": {"Rb": 5.44, "Y": 1.81}, "method": "Learned potentials made this structure. NEP89 quenched the two films, and PET-MAD relaxed them, and then, with every mass set to 25 u, melted the middle of the stack at 5000 K, held it at 3200 K for 4.5 ps, cooled it to 1400 K in 9 ps and then to 100 K, and relaxed it. r²SCAN at 500 eV (PAW, Γ point, dipole correction) then relaxed it for up to 12 steps, towards 0.12 eV/Å. Atoms tagged 0 stayed where the potentials put them, and those tagged 2 moved as one body. The undoped stacks' and crystalline oxides' values were calculated beforehand in the DFT code, with the same PAW files. A threshold shift is the vacuum step of a blank, which is the same stack with a layer of HfO₂, less this stack's.", "check_against_measurements": "This method missed its check: for six elements, differences between mean shifts were 0.32 V off, where 0.25 was allowed and predicting no change gives 0.44. That supports a large change's direction, and not its size. The other quantities are unchecked. No measured shift was compared for Rb. Measured with Y alone, in other stacks: −0.14 V for 0.1 nm of its oxide, and −0.22 V for 0.7 nm (Zheng et al., IEEE Transactions on Electron Devices, 2022).", "limits": "There is no silicon channel, gate metal or fixed charge, and the layer was put at the interface by hand. The potentials have no explicit long-range electrostatics. PET-MAD's energies favour large dipoles more than r²SCAN's do, so it probably exaggerates differences between layers. The slab's free faces can set its gap. The melt's height is fixed by an assumed volume for each oxide, which the added thickness mostly repeats.", "note": "This is one small glass. Its step scatters from glass to glass by 0.6 to 1.2 V, depending on the layer, so only the mean of many is a prediction. A state's shares are as the DFT code divides it among the atoms, and another division would give other shares.", "zero_of_the_shifts": "The blank only adds HfO₂ to HfO₂, which should shift nothing, yet its vacuum step lies 0.26 ± 0.05 V from that of the stack with no layer, for an unknown cause. So the zero of these shifts is unsure by about that much, and those from the blank were mostly more negative than the measured ones.", "threshold_shift_of_all_cells_V": {"mean": -1.668, "standard_error": 0.107, "cells": 122, "mean_from_the_stack_with_no_layer": -1.406}, "r2SCAN": {"vacuum_step_hafnia_less_silica_eV": 1.454, "slab_gap_eV": 2.696, "highest_filled_state_shares": {"Si": 0.0, "O": 0.94, "Hf": 0.04, "Rb": 0.02, "Y": 0.0}, "lowest_empty_state_shares": {"Si": 0.22, "O": 0.69, "Hf": 0.0, "Rb": 0.07, "Y": 0.02}, "threshold_shift_V": -3.596, "largest_force_left_eV_per_angstrom": 0.235, "dopants": {"Rb": {"effective_coordination_number": 5.41, "oxygen_bond_angstrom": 2.929, "share_of_its_oxygens_on_Si": 0.76, "share_of_its_oxygens_on_Hf": 0.38}, "Y": {"effective_coordination_number": 4.69, "oxygen_bond_angstrom": 2.19, "share_of_its_oxygens_on_Si": 0.5, "share_of_its_oxygens_on_Hf": 0.5}}, "Si_O_Si_bridges": 42, "oxygens_on_one_Si": 12, "O_O_bonds": 0}, "structure_from_the_learned_potentials": {"cell_angstrom": [10.5, 10.5, 30.0], "elements": "Si Si O O O Si O Si Si O O Si O O Si O O O O O O Si O O Si Si Si Si O O O Si O O O O Si O Si O O O O O Si O O O Si O O Si O Si O O Si O O O Si O Si O O O O O Si O Si O Hf O Hf O O O O O O O O O Hf Hf Hf Hf O O O O O O O Hf Hf Hf O O O O O Hf Hf O O O O Hf O Hf O O O Hf O Hf Hf O Hf O O Hf O O O O Hf Hf Hf O Hf O O O O O Hf O Hf O O O Rb O Y O Rb O Rb Rb O Y O Rb Rb O", "tags": "11010011101110000100101101000010011000100000001101111100010111110011101111111111112121212122211211222122222122221212212212121221212111212111122211111111111111", "positions_angstrom": [[10.217, 5.002, 12.407], [5.728, 7.535, 9.781], [6.332, 1.3, 5.462], [3.895, 1.487, 14.946], [5.314, 8.679, 8.669], [4.929, 1.329, 6.315], [3.27, 0.255, 12.655], [8.253, 3.673, 10.794], [9.48, 2.443, 12.948], [9.841, 3.925, 7.189], [6.85, 3.088, 11.422], [6.901, 1.594, 12.154], [1.492, 10.201, 10.933], [1.359, 10.039, 5.708], [8.41, 9.022, 7.656], [3.289, 8.158, 5.888], [5.456, 6.79, 6.685], [9.559, 3.972, 13.548], [3.045, 9.826, 7.901], [9.927, 9.384, 7.227], [4.451, 6.604, 10.289], [8.284, 3.799, 7.65], [2.577, 2.231, 10.816], [0.862, 3.971, 11.791], [10.483, 0.13, 6.353], [8.411, 8.076, 16.833], [7.74, 1.018, 6.236], [6.879, 6.454, 7.379], [4.402, 2.863, 6.395], [0.426, 1.409, 7.223], [8.069, 1.664, 13.323], [3.821, 6.833, 6.668], [3.861, 0.31, 5.625], [5.154, 9.622, 14.301], [4.82, 7.312, 15.562], [8.003, 7.577, 7.051], [0.567, 2.962, 7.615], [3.082, 6.84, 8.146], [1.56, 3.464, 10.432], [7.867, 2.301, 7.222], [8.279, 9.181, 9.248], [9.19, 0.723, 5.482], [6.716, 6.516, 8.998], [3.444, 5.372, 6.041], [4.472, 10.071, 8.674], [1.948, 3.514, 7.04], [5.368, 9.604, 16.952], [4.075, 0.075, 10.159], [2.856, 9.693, 6.271], [8.942, 9.086, 11.8], [9.282, 2.507, 11.287], [3.43, 5.752, 9.321], [6.515, 8.28, 10.98], [5.607, 8.729, 15.657], [8.104, 3.951, 9.242], [0.556, 2.949, 9.233], [3.469, 4.04, 6.991], [9.472, 9.296, 16.748], [7.447, 10.14, 7.018], [9.236, 6.77, 16.391], [4.429, 0.544, 13.829], [0.238, 1.586, 13.314], [0.55, 9.347, 16.249], [0.569, 9.662, 14.664], [3.98, 4.497, 8.496], [5.157, 0.792, 7.849], [2.214, 5.001, 10.086], [7.155, 0.398, 11.06], [2.823, 0.571, 11.108], [7.414, 4.981, 6.954], [7.749, 9.4, 10.804], [8.891, 5.07, 11.362], [7.695, 7.028, 20.247], [2.295, 5.084, 17.864], [7.608, 1.431, 20.284], [0.825, 4.718, 20.101], [7.609, 8.013, 18.344], [9.039, 5.663, 19.768], [10.175, 4.39, 17.268], [0.698, 7.218, 18.574], [3.858, 4.818, 20.048], [9.259, 0.234, 20.317], [2.378, 9.587, 24.53], [6.2, 5.679, 19.926], [2.376, 2.903, 23.004], [5.651, 3.893, 19.196], [5.875, 8.152, 23.01], [0.708, 6.066, 16.83], [4.126, 6.748, 22.524], [7.605, 3.172, 18.883], [9.377, 9.583, 24.535], [7.626, 9.27, 22.717], [2.375, 1.527, 24.477], [9.405, 7.915, 20.926], [5.136, 4.54, 17.285], [4.128, 0.237, 24.102], [0.442, 6.627, 20.407], [3.873, 5.96, 16.823], [2.376, 6.777, 24.48], [0.626, 9.27, 22.714], [0.629, 6.749, 22.523], [3.971, 7.272, 18.414], [0.626, 4.02, 22.712], [5.876, 2.904, 23.004], [7.627, 0.236, 24.103], [2.374, 4.335, 24.531], [7.624, 6.75, 22.524], [9.367, 2.741, 20.876], [4.125, 1.499, 22.52], [7.627, 5.487, 24.103], [0.629, 1.498, 22.519], [9.376, 2.902, 23.004], [5.926, 0.252, 20.638], [5.878, 4.331, 24.534], [5.893, 8.068, 20.693], [4.126, 5.487, 24.105], [7.628, 1.498, 22.52], [6.042, 9.563, 18.886], [0.627, 5.486, 24.102], [9.377, 6.774, 24.477], [0.446, 1.172, 20.467], [4.127, 4.021, 22.716], [2.382, 7.583, 20.742], [9.376, 8.152, 23.008], [2.055, 0.016, 20.31], [4.129, 9.273, 22.713], [9.376, 1.522, 24.473], [2.34, 5.619, 15.5], [2.377, 8.153, 23.007], [3.977, 1.034, 20.419], [0.627, 0.237, 24.1], [1.451, 7.979, 16.343], [4.269, 6.718, 20.332], [0.663, 2.413, 18.865], [5.876, 9.581, 24.538], [5.884, 2.772, 20.886], [9.377, 4.333, 24.532], [2.386, 2.517, 20.966], [9.568, 3.859, 19.063], [7.217, 0.542, 18.504], [2.349, 3.652, 19.264], [5.877, 1.521, 24.472], [7.627, 4.021, 22.714], [5.874, 6.772, 24.479], [7.935, 6.845, 13.617], [7.231, 8.38, 15.687], [0.184, 10.07, 12.695], [4.121, 9.986, 19.128], [6.455, 1.856, 16.264], [4.053, 2.419, 18.906], [2.623, 7.733, 13.805], [0.267, 7.566, 9.917], [5.525, 1.39, 12.911], [2.284, 8.954, 18.632], [0.223, 6.439, 12.719], [1.312, 2.199, 16.012], [3.364, 3.762, 13.544], [1.283, 10.339, 17.277]]}, "structure_after_r2SCAN": {"cell_angstrom": [10.5, 10.5, 30.0], "elements": "Si Si O O O Si O Si Si O O Si O O Si O O O O O O Si O O Si Si Si Si O O O Si O O O O Si O Si O O O O O Si O O O Si O O Si O Si O O Si O O O Si O Si O O O O O Si O Si O Hf O Hf O O O O O O O O O Hf Hf Hf Hf O O O O O O O Hf Hf Hf O O O O O Hf Hf O O O O Hf O Hf O O O Hf O Hf Hf O Hf O O Hf O O O O Hf Hf Hf O Hf O O O O O Hf O Hf O O O Rb O Y O Rb O Rb Rb O Y O Rb Rb O", "tags": "11010011101110000100101101000010011000100000001101111100010111110011101111111111112121212122211211222122222122221212212212121221212111212111122211111111111111", "positions_angstrom": [[10.074, 5.054, 12.326], [5.744, 7.541, 9.797], [6.332, 1.3, 5.462], [3.762, 1.427, 14.942], [5.314, 8.679, 8.669], [4.929, 1.329, 6.315], [3.158, 0.248, 12.641], [8.134, 3.655, 10.81], [9.432, 2.506, 12.969], [9.841, 3.925, 7.189], [6.745, 3.006, 11.411], [6.847, 1.531, 12.189], [1.408, 10.278, 10.887], [1.359, 10.039, 5.708], [8.41, 9.022, 7.656], [3.289, 8.158, 5.888], [5.456, 6.79, 6.685], [9.502, 4.048, 13.53], [3.045, 9.826, 7.901], [9.927, 9.384, 7.227], [4.463, 6.61, 10.281], [8.284, 3.799, 7.65], [2.549, 2.271, 10.841], [0.735, 4.036, 11.713], [10.483, 0.13, 6.353], [7.71, 7.814, 17.107], [7.74, 1.018, 6.236], [6.879, 6.454, 7.379], [4.402, 2.863, 6.395], [0.426, 1.409, 7.223], [8.045, 1.68, 13.326], [3.821, 6.833, 6.668], [3.861, 0.31, 5.625], [4.781, 9.449, 14.395], [4.082, 7.284, 15.814], [8.003, 7.577, 7.051], [0.567, 2.962, 7.615], [3.082, 6.84, 8.146], [1.532, 3.494, 10.439], [7.867, 2.301, 7.222], [8.279, 9.181, 9.248], [9.19, 0.723, 5.482], [6.716, 6.516, 8.998], [3.444, 5.372, 6.041], [4.472, 10.071, 8.674], [1.948, 3.514, 7.04], [4.905, 9.548, 17.072], [4.028, 0.094, 10.143], [2.856, 9.693, 6.271], [8.995, 9.171, 11.772], [9.215, 2.543, 11.307], [3.438, 5.753, 9.33], [6.541, 8.292, 10.978], [5.05, 8.583, 15.829], [8.104, 3.951, 9.242], [0.556, 2.949, 9.233], [3.469, 4.04, 6.991], [8.718, 9.079, 16.829], [7.447, 10.14, 7.018], [8.5, 6.461, 16.849], [4.299, 0.441, 13.861], [0.242, 1.71, 13.324], [-0.238, 9.061, 16.251], [-0.18, 9.762, 14.764], [3.98, 4.497, 8.496], [5.157, 0.792, 7.849], [2.221, 5.014, 10.089], [7.146, 0.398, 11.035], [2.762, 0.597, 11.089], [7.414, 4.981, 6.954], [7.768, 9.416, 10.807], [8.697, 5.079, 11.376], [7.061, 6.878, 20.481], [1.712, 4.983, 18.09], [7.004, 1.285, 20.497], [0.172, 4.618, 20.298], [6.919, 7.891, 18.589], [8.423, 5.578, 19.866], [9.603, 4.142, 17.429], [0.2, 7.114, 18.687], [3.238, 4.694, 20.254], [8.665, 0.11, 20.538], [1.744, 9.447, 24.73], [5.574, 5.52, 20.202], [1.742, 2.763, 23.204], [5.026, 3.77, 19.388], [5.242, 8.012, 23.21], [0.076, 5.852, 17.039], [3.492, 6.609, 22.724], [6.978, 3.044, 19.104], [8.744, 9.443, 24.734], [6.992, 9.131, 22.917], [1.742, 1.387, 24.676], [8.779, 7.775, 21.111], [4.598, 4.451, 17.486], [3.494, 0.098, 24.301], [-0.177, 6.536, 20.562], [3.3, 5.842, 17.078], [1.743, 6.638, 24.679], [-0.008, 9.13, 22.914], [-0.005, 6.61, 22.723], [3.381, 7.207, 18.666], [-0.008, 3.881, 22.911], [5.242, 2.764, 23.204], [6.994, 0.096, 24.302], [1.74, 4.196, 24.73], [6.991, 6.611, 22.723], [8.749, 2.619, 21.056], [3.491, 1.36, 22.72], [6.993, 5.347, 24.303], [-0.005, 1.359, 22.718], [8.743, 2.763, 23.204], [5.31, 0.092, 20.839], [5.244, 4.192, 24.733], [5.257, 7.941, 20.887], [3.492, 5.347, 24.305], [6.994, 1.359, 22.719], [5.401, 9.451, 19.08], [-0.007, 5.346, 24.302], [8.743, 6.634, 24.677], [-0.162, 1.063, 20.692], [3.493, 3.881, 22.916], [1.75, 7.465, 20.948], [8.743, 8.013, 23.208], [1.463, -0.087, 20.54], [3.496, 9.133, 22.913], [8.743, 1.383, 24.672], [1.847, 5.459, 15.727], [1.744, 8.014, 23.207], [3.414, 0.989, 20.607], [-0.006, 0.098, 24.3], [0.236, 7.548, 15.912], [3.668, 6.568, 20.57], [0.07, 2.269, 19.063], [5.242, 9.441, 24.738], [5.182, 2.585, 21.052], [8.743, 4.194, 24.731], [1.776, 2.411, 21.161], [8.946, 3.733, 19.246], [6.636, 0.392, 18.73], [1.709, 3.553, 19.483], [5.244, 1.381, 24.671], [6.993, 3.881, 22.914], [5.24, 6.632, 24.679], [8.297, 7.252, 13.943], [6.582, 7.984, 15.887], [0.154, 10.174, 12.782], [3.51, 10.049, 19.181], [6.203, 1.765, 16.475], [3.402, 2.353, 19.054], [2.156, 7.569, 14.022], [0.435, 7.777, 9.96], [5.535, 1.135, 12.985], [1.721, 8.868, 18.982], [0.121, 6.492, 12.548], [1.254, 1.776, 16.41], [2.753, 3.657, 13.852], [0.743, 9.793, 17.291]]}, "run_times": ["melt and quench of 2 cells with the learned potential PET-MAD, 64 runs (158 atoms): 3,027 to 5,849 s each on 4 vCPUs (AMD EPYC).", "r²SCAN relaxation, 123 runs (158 atoms): 144 to 1,060 s each on 16 vCPUs (AMD EPYC, Intel Xeon).", "HSE06 single point, 4 runs (158 atoms): 428 to 952 s each on 16 vCPUs (AMD EPYC, Intel Xeon)."]}